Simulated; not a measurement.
{"formula": "Rb2MnF5", "space_group": "P4/mmm", "property": "Bader charges", "method": {"name": "r²SCAN+U (U = 1.7 eV on Mn), with Bader's analysis of the density", "program": "our DFT code", "known_error": "In our tests on over 100 crystals, our DFT code's and VASP's mean charges of an element differed by 0.01 e in the median, and by about 0.3 e at most, in perchlorates, where our DFT code's match a calculation with all the electrons."}, "notes": ["Sites are numbered by element in the order of the structure's list, and are given only where an element's atoms differ by 0.05 e or more.", "A Bader charge is not an oxidation state: in a salt it's usually smaller, and in an alloy it also counts how the atoms share the space.", "Our own script averages the atoms' charges, and gives any maximum of the density on a bond between two like atoms of a non-metal or metalloid to those atoms.", "The remaining notes are on the crystal's structure and ground state.", "In our tests on five chlorides and bromides, the gap in r²SCAN with a U was up to 1.5 eV too narrow. We have tested no fluoride, whose gap may be several eV too narrow.", "r²SCAN+U can choose the wrong magnetic order, or give one to a crystal that really has none."], "structure": {"cell": {"a": 6.032, "c": 4.155}, "sites": [["Rb", "2e", 0, 0.5, 0.5], ["Mn", "1a", 0, 0, 0], ["F", "1b", 0, 0, 0.5], ["F", "4j", 0.2187, 0.2187, 0]], "relaxed_in": "r²SCAN+U (U = 1.7 eV on Mn)", "starting_structure": "a calculated one from the Materials Project"}, "values": {"mean_charges_e": {"Rb": 0.92, "Mn": 2.01, "F": -0.77}, "charges_of_unlike_sites_e": {"F1": -0.83, "F2": -0.76}, "mean_basin_volumes_Å3": {"Rb": 25.6, "Mn": 7.4, "F": 15.6}}, "ground_state": {"method": "r²SCAN+U", "program": "our DFT code", "energy_above_hull_meV_per_atom": 0, "magnetic_order": "antiferromagnetic"}, "notes_on_the_results": {"notes": ["The basins leave out 10% of the cell, where the density is under 0.001 electrons per bohr³."]}, "run_times": {"this_property": ["Our DFT code, r²SCAN+U single point with Bader charges (16 atoms, 5×5×5 k-mesh, spin-polarised): 21 s on 4 vCPUs (AMD EPYC)."]}}